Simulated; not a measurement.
{"material": "amorphous Al₂O₃ on Ga₂AsP", "family": "amorphous insulators on silicon, germanium and other cubic channels", "design": {"channel": "Ga2AsP", "host": "Al", "guest": "Al", "share": 0.3, "nitrogen": 0}, "what": "band alignment of amorphous Al₂O₃ and Ga₂AsP(001), as the mean of 10 stacks", "method": "A stack is periodic, with two abrupt interfaces on Ga₂AsP(001), and has no native oxide, interlayer or hydrogen. No fixed charge is added. Both of the channel's faces end in Ga. The insulator has just enough extra anions to take the electrons of the faces' cut bonds. The channel is an unstrained, ordered cell of eight atoms, and not a random alloy. The insulator was melted and quenched between the faces by the learned potential PET-MAD, with every mass set to 25 u, under restraints that keep the channel whole, its back bonds free of anions, the anions apart and the film unpolarised. Then r²SCAN relaxed it for up to about eight steps at one k-point, with the channel's inner planes held, and lined up the two sides by the potentials at their atoms. The insulator's edges are medians over 6 cells of the glass alone, which PET-MAD quenched and r²SCAN relaxed. They are from PBE0 with 1/ε∞ of exact exchange, in one snapshot of PET-MAD's zero-point and 300 K vibrations. The channel's edges are HSE06's at r²SCAN's lattice, with the valence edge raised as spin–orbit coupling raises r²SCAN's. The code is our DFT code, but for the channel's lattice and spin–orbit shift and the glass's ε∞, which are VASP's. VASP is version 6.6.1, in our patched build r9 for the channel, and our patched build r10 for the permittivity. Stacks and cells of the glass are tested by their structures, with limits of our own, and those that fail are left out of the means. A stack fails if no chain of bonds leads through its insulator, if it holds a molecule of N₂, or if it partly crystallised. A cell of the glass fails for either of the last two reasons, and also counts as partly crystallised if neighbouring cations' bond-order vectors q₆ overlap by over 0.5 on average. One with a bond between two anions is also run in r²SCAN on 2×2×2 k-points, and fails unless it has a gap of at least 0.5 eV there. Any that fail several tests are counted under only one. The method's own check against measurements was made without these tests. PET-MAD gives forces in two ways, as the gradient of its energy and by a quicker direct prediction, which needn't agree with it. The glass alone was quenched with the gradient. The stacks, and the glasses in the method's own check against measurements, were quenched with the direct forces. On average, the middles of the stacks' films are 90% as dense as the glass. The optical permittivity is from r²SCAN in VASP.", "check_against_measurements": {"summary": "This method failed its check, against internal photoemission from one group on 12 channels and photoemission from seven groups on silicon. Between channels, a change in the insulator's conduction edge over the channel's valence edge was 0.68 eV off (root mean square), where 0.5 was allowed and predicting no change gives 0.70. A change of insulator was 0.69 eV off for electrons, against 0.64, and 0.87 for holes, against 0.92. Without silica, both were about twice as far off as predicting no change. Against internal photoemission, the conduction edges of insulators other than silica lay 0.5 eV too low on silicon, on average, and 0.5 eV too high on germanium. Barriers for holes were 0.7 eV too high on average, and Al₂O₃'s and HfO₂'s on silicon 0.9 to 2.3 eV too high. Nine of the alloy channels weren't compared, SiGe among them. The channel's gap, which the barrier for electrons subtracts, is unchecked, as are the density, the permittivity and the bonds.", "properties": {}}, "caveats": ["The potential feels no long-range field, and it sets where the ions near the interface end up, and so the interface's dipole. Melting eight pairs again in r²SCAN moved their mean barriers by up to 0.7 eV, and the standard errors leave that out.", "A stack has a gap if r²SCAN gives it over 0.3 eV at its one k-point. The others are averaged in, and the mean is unsound if they are the majority.", "By our own rule, a cell is partly crystallised if its cations' strongest Bragg peak is over half a perfect crystal's. Glassy ones have 0.15 to 0.4 of it, and some lie between.", "The hybrid's gaps of these glasses can miss those of real films by about 2 eV either way. Silica's is 9.9 eV against a measured 8.9 (Afanas'ev and Stesmans, 2000)."], "percent_of_stacks_with_a_gap": 100.0, "channel_gap_ev": 1.815, "values": {"electron_barrier_ev": 1.975, "hole_barrier_ev": 3.227, "insulator_gap_ev": 7.017, "density_g_cm3": 3.015, "optical_permittivity": 2.713}, "standard_errors_of_sampling": {"electron_barrier_ev": 0.134, "hole_barrier_ev": 0.156, "insulator_gap_ev": 0.082, "density_g_cm3": 0.067, "optical_permittivity": 0.039}, "standard_deviation_between_stacks_ev": 0.424, "with_the_glass_edges_from": {"r2scan": {"electron_barrier_ev": 1.181, "hole_barrier_ev": 1.327}, "hse06": {"electron_barrier_ev": 1.392, "hole_barrier_ev": 2.184}, "dielectric_dependent_pbe0_at_rest": {"electron_barrier_ev": 2.123, "hole_barrier_ev": 3.417}}, "tests_of_the_structures": {"stacks": {"calculated": 10, "passed": 10}, "cells_of_the_glass": {"calculated": 6, "passed": 6}}, "definitions": "The barrier for holes is the channel's valence edge less the insulator's, and that for electrons is the insulator's conduction edge less the channel's. By our own rule, the glass's valence edge passes over one filled level for every 20 anions, which in oxides usually puts it 0.2 to 0.7 eV under the highest, and with nitrogen can put it further. Its conduction edge passes over up to as many empty levels that are spread over fewer than ten atoms.", "run_times": ["r²SCAN and HSE06 on the channel's crystal in our DFT code (8 atoms): 49 s on 16 vCPUs (AMD EPYC).", "melt and quench of the insulator on the channel with PET-MAD, 10 runs (250 atoms): 616 to 1,339 s each on 16 vCPUs (AMD EPYC, Intel Xeon).", "r²SCAN relaxation of the stack in our DFT code, 10 runs (250 atoms): 90 to 268 s each on 16 vCPUs (AMD EPYC).", "melt, quench and vibrations of the glass with PET-MAD, on its energy's gradient, 6 runs (125 atoms): 4,815 to 4,886 s each on 4 vCPUs (AMD EPYC).", "r²SCAN relaxation of the glass in our DFT code, 6 runs (125 atoms): 53 to 286 s each on 16 vCPUs (AMD EPYC).", "levels of the glass in our DFT code, once with HSE06 and twice with dielectric-dependent PBE0, 6 runs (125 atoms): 140 to 307 s each on 16 vCPUs (AMD EPYC, Intel Xeon)."]}